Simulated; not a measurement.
{"formula": "PdPtTeO6", "space_group": "P-31c", "property": "Bader charges", "method": {"name": "r²SCAN, with Bader's analysis of the density", "program": "our DFT code", "known_error": "In our tests on over 100 crystals, our DFT code's and VASP's mean charges of an element differed by 0.01 e in the median, and by about 0.3 e at most, in perchlorates, where our DFT code's match a calculation with all the electrons."}, "notes": ["A Bader charge is not an oxidation state: in a salt it's usually smaller, and in an alloy it also counts how the atoms share the space.", "Our own script averages the atoms' charges, and gives any maximum of the density on a bond between two like atoms of a non-metal or metalloid to those atoms.", "The values leave out spin–orbit coupling.", "The remaining notes are on the crystal's structure and ground state.", "r²SCAN can choose the wrong magnetic order, or give one to a crystal that really has none."], "caution": "The crystal's structure or ground state is in some doubt; see the notes after the results.", "values": {"mean_charges_e": {"Pd": 1.23, "Pt": 1.66, "Te": 3.31, "O": -1.03}, "mean_basin_volumes_Å3": {"Pd": 14.6, "Pt": 12.5, "Te": 8.9, "O": 11.9}}, "structure": {"cell": {"a": 5.194, "c": 9.192}, "sites": [["Pd", "2b", 0, 0, 0], ["Pt", "2c", "1/3", "2/3", 0.25], ["Te", "2d", "2/3", "1/3", 0.25], ["O", "12i", 0.008, 0.3622, 0.6345]], "relaxed_in": "r²SCAN", "starting_structure": "a calculated one from the Alexandria database"}, "ground_state": {"method": "r²SCAN", "program": "our DFT code", "energy_above_hull_meV_per_atom": 16, "magnetic_order": "antiferromagnetic"}, "notes_on_the_results": {"notes": ["The remaining notes are on the crystal's structure and ground state.", "Without a U, the gap in r²SCAN of a compound with moments on an open d shell can be several times too narrow."]}, "run_times": {"this_property": ["Our DFT code, r²SCAN single point with Bader charges (18 atoms, 196 k-points, spin-polarised): 17 s on 16 vCPUs (AMD EPYC)."]}}